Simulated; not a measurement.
{"formula": "Al2TiO5", "space_group": "Cmcm", "property": "point defect", "of": {"defect": "Co on Ti's site"}, "method": {"name": "HSE06 supercell at one k-point, with the atoms held where r²SCAN left them after a search in PBEsol, and corrected for its size, with a higher spin's energy counted from its closed shell's by a second code", "program": "VASP 6.6.1, with our DFT code for the band gap and the permittivities, our DFT code for the energy of a higher spin against its closed shell, and pydefect 0.10.1 for the correction", "known_error": "Twelve levels of V to Ni in five semiconductors, none an oxide or halide, lay 0.2 eV too near the valence band on average and up to 0.75. None of those checks against measurement had a state whose energy was counted from its closed shell's by a second code, as one is here."}, "notes": ["Charges from +3 to −3 were calculated, in a supercell of 96 atoms whose images lie 10.0 Å apart. There, at one mean-value k-point, away from Γ, VASP relaxed 33 defect structures with PBEsol, and then, with r²SCAN, the best at each charge that the defect held. A relaxation stops, often at its first step in the second functional, once it is predicted to gain under 4 meV more in the first or 8 meV in the second, and that gain is counted. One that runs out of steps may have up to 50 meV left. The size correction (after Kumagai and Oba) uses a static permittivity of 9 to 24 by axis.", "VASP then ran HSE06 on six of the defect's structures and on the perfect cell, with the atoms held. Those are the states that were stable in r²SCAN or might become so, and the hybrid hasn't tested any other charge. The valence-band top is the perfect cell's highest level, moved by r²SCAN's step from its k-point to the true top, and the gap of 4.8 eV is HSE06's by our DFT code.", "Where Co has a partly filled d or f shell, its levels are less sure, since its structures and spins are r²SCAN's, and a hybrid too can misplace such a shell.", "In such a compound of Ti, HSE06's gap may be too wide as well as too narrow, and the levels' depths err with it.", "The remaining notes are on the crystal's structure and ground state.", "In a wide-gap oxide of Ti, V, Nb, Ta, Mo or W, the gap in r²SCAN is typically 0 to 15% below the measured edge of absorption, by our tests."], "caution": "Some of these results are doubtful; see the notes after them.", "structure": {"cell": {"a": 3.592, "b": 9.347, "c": 9.671}, "sites": [["Al", "8f", 0, 0.1405, 0.0557], ["Ti", "4c", 0, 0.8159, 0.25], ["O", "4c", 0, 0.2359, 0.25], ["O", "8f", 0, 0.0445, 0.617], ["O", "8f", 0, 0.3125, 0.5665]], "relaxed_in": "r²SCAN", "starting_structure": "a calculated one from the Materials Project"}, "values": {"host_band_gap_eV": 4.75, "stable_charges": [3, 0, -1, -2], "further_charges_may_be_stable": true, "transition_levels": [{"charges": "+3/0", "above_valence_band_eV": 0.68, "below_conduction_band_eV": 4.07}, {"charges": "0/-1", "above_valence_band_eV": 1.36, "below_conduction_band_eV": 3.39}, {"charges": "-1/-2", "above_valence_band_eV": 3.05, "below_conduction_band_eV": 1.7}]}, "ground_state": {"method": "r²SCAN", "program": "our DFT code", "energy_above_hull_meV_per_atom": 23, "magnetic_order": "none"}, "notes_on_the_results": {"notes": ["As the Fermi level rises through the gap, the defect's charge goes from +3 to 0, then −1, then −2. (+3/0) lies 0.68 eV above the valence-band top and 4.07 eV below the conduction-band bottom. It takes more than one electron at once (negative U), and there the charge +2 lies 1.00 eV higher and +1 lies 0.20 eV higher. (0/−1) lies 1.36 eV above the valence-band top and 3.39 eV below the conduction-band bottom. (−1/−2) lies 3.05 eV above the valence-band top and 1.70 eV below the conduction-band bottom.", "At a charge of −1, with two unpaired electrons and 89% of the atoms' spin on one Co, it has 6 O at 1.81 to 2.09 Å, where Ti had 6 O at 1.83 to 2.14 Å. At a charge of −2, with three unpaired electrons and 91% of the atoms' spin on one Co, it has 6 O at 1.91 to 2.25 Å, where Ti had 6 O at 1.83 to 2.14 Å. At a charge of 0, with one unpaired electron and 86% of the atoms' spin on one Co, it has 6 O at 1.81 to 2.01 Å, where Ti had 6 O at 1.83 to 2.14 Å. At a charge of +3, with two unpaired electrons and 88% of the atoms' spin on one Co and two O, it has 6 O at 1.75 to 1.96 Å, where Ti had 6 O at 1.83 to 2.14 Å, and lies 0.5 Å off the site.", "Where a closed shell's last filled and first empty orbitals lay close in energy and were at least partly localised, our DFT code relaxed it in r²SCAN both without spin and as a triplet. For the charge of +3, where they lay 0.03 eV apart, the triplet was then relaxed in VASP too, and there it lies 0.59 eV lower than the closed shell, and so takes its place. Our DFT code then ran HSE06 on both spins, each held at its own structure in r²SCAN. The higher spin's energy is VASP's for the closed shell plus our DFT code's difference, and its atoms' spins are our DFT code's, by Hirshfeld's partition. In HSE06 the triplet at +3 is 1.35 eV lower than the closed shell, and takes its place. No state with opposed spins and no net moment was sought.", "At a charge of +3, HSE06 leaves a force of 2.2 eV/Å, net of any in the perfect cell, on an atom, so that state might gain up to some tenths of an eV by relaxing.", "No charge more positive than +3 was calculated, though it may reach one, so a level may be missing. Only the nearest neighbours are listed, so longer bonds may be left out."]}, "run_times": {"this_property": ["Our DFT code, r²SCAN single point (16 atoms, 80 k-points): 15 s on 4 vCPUs (Intel Xeon Platinum 8259CL).", "Our DFT code, HSE06 single point with band energies (16 atoms, 48 k-points, bands at 3 k-points): 32 s on 16 vCPUs (AMD EPYC).", "Our DFT code, r²SCAN single point with band energies (16 atoms, 108 k-points, bands at 4 k-points): 4 s on 4 vCPUs (AMD EPYC).", "Our DFT code, r²SCAN DFPT Γ-point phonons, permittivity and Born charges with their ground state (16 atoms, 80 k-points, further k-points of its own for the field's response): 14 s on 16 vCPUs (AMD EPYC).", "pydefect, finite-size charge corrections, 45 runs: 2 to 4 s each on 4 vCPUs, summing to 2.0 min.", "Our DFT code, r²SCAN relaxation of a supercell's atoms, to compare its spins, 2 runs (96 atoms, 1 k-point): 55 s (3 steps) and 2.5 min (spin-polarised, 5 steps) on 4 vCPUs (AMD EPYC).", "Our DFT code, HSE06 single point of a supercell, to compare its spins, 2 runs (96 atoms, 1 k-point): 3.3 min and 15 min (spin-polarised) on 4 vCPUs (Intel Xeon).", "Its runs, timed or not, include those on the perfect crystal, and the semilocal search for the defect's structures."]}}